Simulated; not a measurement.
{"series": "La on Li's site in different crystals", "what_changes": "the host, in order of its band gap", "about": "These values are gathered from the members' own records, and the series may have further members that aren't given here. A pair of members is compared in the methods that have both. The methods disagree on it if two put it in opposite orders, each by more than any stated margin, and it's otherwise too close to tell if one is within that margin. Signs are counted likewise. A percentage is null where the mean size is within the margin. Agreement between methods doesn't show that they're right.", "quantities": [{"quantity": "formation energy from the elements at 0 K, with the Fermi level in mid-gap, in eV", "methods_and_checks": ["The guest comes from its element at 0 K, and any atom that it replaces returns to its own, so no compound limits their chemical potentials. The Fermi level is in the middle of HSE06's gap, and each method has its own lowest charge there. The elements have r²SCAN's structures and magnetic orders in each method, but for weak moments and moves worth under 0.05 eV, and any change that r²SCAN found in a larger supercell is added in each. Unless it's noted otherwise, the r²SCAN and rev-vdW-DF2 values are VASP's, shifted by our DFT code's difference from it on single points in r²SCAN. The HSE06 value comes from the same code and supercells as its levels, with no dispersion forces. The rev-vdW-DF2 value comes from single points in VASP on r²SCAN's structures and spins, at each charge within 0.5 eV of the lowest in r²SCAN. HSE06's and rev-vdW-DF2's formation energies haven't been checked against measurements."], "members": [{"member": "LiNbO3 (R3c)", "note": "HSE06's value rests on elemental La, and a hybrid is poorly suited to a metal with partly filled d bands. The shift of VASP's values is 0.23 eV downwards.", "r²SCAN": -4.0, "HSE06": -4.01, "rev-vdW-DF2": -3.69}, {"member": "LiTaO3 (R3c)", "note": "HSE06's value rests on elemental La, and a hybrid is poorly suited to a metal with partly filled d bands.", "r²SCAN": -3.41, "HSE06": -3.52, "rev-vdW-DF2": -3.11}], "agreement": {"margin": 0.1, "all methods": {"on_each_member's_sign": {"agree": 2, "disagree": 0}, "on_each_pair's_order": {"agree": 1, "disagree": 0}}, "HSE06 against r²SCAN": {"on_each_member's_sign": {"agree": 2, "disagree": 0}, "on_each_pair's_order": {"agree": 1, "disagree": 0}, "mean_difference": -0.06, "mean_absolute_difference_as_percent_of_the_mean_size": 1.6, "mean_absolute_difference_in_changes_between_members_as_percent_of_their_mean_size": 16.9}, "rev-vdW-DF2 against r²SCAN": {"on_each_member's_sign": {"agree": 2, "disagree": 0}, "on_each_pair's_order": {"agree": 1, "disagree": 0}, "mean_difference": 0.305, "mean_absolute_difference_as_percent_of_the_mean_size": 8.2, "mean_absolute_difference_in_changes_between_members_as_percent_of_their_mean_size": 1.7}}}]}